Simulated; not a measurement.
{"material": "CoSi", "structure_type": "B20", "space_group": "P2_13 (198)", "method": "Plane-wave PAW DFT, on a perfect, fully ordered crystal. r²SCAN, PBEsol and RPBE each relaxed it at 0 K within its space group, and searched its primitive cell for a lower electronic or magnetic state. Each keeps its own lattice. The main method is r²SCAN, whose lattice and moments any further method takes, with no such search. Spin–orbit coupling is left out unless it's named. The linearised Boltzmann equation was solved with harmonic phonons and their couplings from density-functional perturbation theory. It leaves out thermal expansion, anharmonicity, defects, and scattering by other electrons or by spins. A mean resistivity is that of the mean conductivity. A mean free path is the Fermi surface's ρλ over the resistivity, unless it's weighted by the current.", "lab_check": "This method missed its lab check. At room temperature the main method differed from the measured phonon-limited resistivities of 10 compounds by a factor of 1.6 on average (7 too low). Studies of one compound can differ by 70%. It differed from 16 less certain values, most of which include defects' resistance, by a factor of 1.9 on average (15 too low).", "conventional_cell_by_method": {"r²SCAN": {"a_A": 4.3824}, "PBEsol": {"a_A": 4.3857}, "RPBE": {"a_A": 4.4589}}, "primitive_cell_in_r²SCAN": {"vectors_A": [[4.3824, 0.0, 0.0], [0.0, 4.3824, 0.0], [0.0, 0.0, 4.3824]], "fractional_sites": [["Co", 0.1456, 0.1456, 0.1456], ["Co", 0.3544, 0.8544, 0.6456], ["Co", 0.8544, 0.6456, 0.3544], ["Co", 0.6456, 0.3544, 0.8544], ["Si", 0.8436, 0.8436, 0.8436], ["Si", 0.6564, 0.1564, 0.3436], ["Si", 0.1564, 0.3436, 0.6564], ["Si", 0.3436, 0.6564, 0.1564]]}, "by_method": {"r²SCAN": {"resistivity_uohm_cm": {"295 K": 72.1, "373 K": 78.5, "673 K": 102.0}, "at_295_K": {"mean_free_path_nm": 15.8, "current_weighted_mean_free_path_nm": 29.1}, "on_the_0_K_Fermi_surface": {"electron_phonon_coupling": 0.109, "transport_coupling": 0.103, "log_mean_phonon_meV": 30.6, "squared_plasma_energy_eV2": 0.601}}, "PBEsol": {"resistivity_uohm_cm": {"295 K": 65.4, "373 K": 72.8, "673 K": 94.4}, "at_295_K": {"mean_free_path_nm": 15.1, "current_weighted_mean_free_path_nm": 26.9}, "on_the_0_K_Fermi_surface": {"electron_phonon_coupling": 0.093, "transport_coupling": 0.087, "log_mean_phonon_meV": 30.3, "squared_plasma_energy_eV2": 0.711}}, "RPBE": {"resistivity_uohm_cm": {"295 K": 70.5, "373 K": 77.5, "673 K": 102.0}, "at_295_K": {"mean_free_path_nm": 14.2, "current_weighted_mean_free_path_nm": 26.2}, "on_the_0_K_Fermi_surface": {"electron_phonon_coupling": 0.1, "transport_coupling": 0.0946, "log_mean_phonon_meV": 28.6, "squared_plasma_energy_eV2": 0.638}}}, "mean_resistivity_at_295_K": {"range_across_methods_as_percent_of_their_mean": 9.6, "over_copper's_in_the_same_functional": {"r²SCAN": 43.5, "PBEsol": 40.4, "RPBE": 37.8}}, "convergence_in_r²SCAN_at_295_K": {"meshes": {"electrons": [12, 12, 12], "phonons": [3, 3, 3], "scattering": [12, 12, 12]}, "compared_with": {"electrons": [20, 20, 20], "phonons": [5, 5, 5], "scattering": [18, 18, 18]}, "largest_change_of_the_resistivity_along_an_axis_percent": 0.0}, "run_times": ["r²SCAN relaxation of the crystal, with a search for lower electronic states, in the DFT code (8 atoms): 58 s on 16 vCPUs (AMD EPYC).", "PBEsol relaxation of the crystal, with a search for lower electronic states, in the DFT code (8 atoms): 16 s on one H200.", "RPBE relaxation of the crystal, with a search for lower electronic states, in the DFT code (8 atoms): 18 s on one H200.", "r²SCAN phonons and phonon-limited resistivity, in the DFT code, 3 runs (8 atoms): 3,660 to 8,528 s each on 32 vCPUs (AMD EPYC).", "PBEsol phonons and phonon-limited resistivity, in the DFT code, 2 runs (8 atoms): 1,075 to 1,962 s each on 32 vCPUs (AMD EPYC).", "RPBE phonons and phonon-limited resistivity, in the DFT code, 2 runs (8 atoms): 549 to 1,072 s each on 32 vCPUs (AMD EPYC)."]}